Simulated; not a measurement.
{"formula": "MgInGaSe4", "space_group": "I-4", "property": "band gap", "method": {"name": "HSE06, without phonons or spin–orbit coupling, but for the values that name the coupling", "program": "dft", "known_error": "In our tests on 150 semiconductors to which it gave 1 to 4 eV, HSE06 missed the measured gap by 0.3 eV on average, and was up to about 1 eV too narrow in ionic ones."}, "notes": ["The change that spin–orbit coupling makes to the gap is from HSE06 made self-consistent with it.", "In our tests on 16 gaps under 4 eV, HSE06 with the coupling was 0.2 eV narrower than measured on average, and it can be 1 eV narrower in an ionic crystal."], "structure": {"cell": {"a": 5.873, "c": 10.936}, "sites": [["Mg", "2a", 0, 0, 0], ["In", "2b", 0, 0, 0.5], ["Ga", "2c", 0, 0.5, 0.25], ["Se", "8g", 0.2461, 0.2509, 0.8594]], "relaxed_in": "r²SCAN+rVV10", "starting_structure": "a calculated one from the Alexandria database"}, "values": {"band_gap_eV": 2.67, "gap_type": "direct", "valence_top_at": "Γ", "conduction_bottom_at": "Γ", "least_direct_gap_eV": 2.67, "band_gap_with_spin_orbit_eV": 2.53, "least_direct_gap_with_spin_orbit_eV": 2.53}, "ground_state": {"method": "r²SCAN+rVV10", "program": "dft", "energy_above_hull_meV_per_atom": 7, "band_gap_eV": 2.22, "magnetic_order": "none"}, "run_times": {"this_property": ["HSE06 single point with band energies (7 atoms, 4×4×4 k-mesh, bands at 1 k-point): 24 s on 16 vCPUs (AMD EPYC).", "r²SCAN+SOC single point with band energies (7 atoms, 32 k-points, with a search for the band edges over many further k-points): 15 s on 16 vCPUs (AMD EPYC).", "HSE06+SOC single point (7 atoms, 4×4×4 k-mesh): 1.8 min on 16 vCPUs (AMD EPYC).", "r²SCAN single point, 2 runs (7 atoms): 10 s (4×4×4 k-mesh) and 13 s (200 k-points) on 4 vCPUs (AMD EPYC).", "r²SCAN single point with band energies, 2 runs (7 atoms, 4×4×4 k-mesh): 11 s (bands at 18 k-points) and 17 s (bands at 62 k-points) on 4 vCPUs (AMD EPYC).", "Together these used 43 vCPU-minutes."]}}